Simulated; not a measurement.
{"formula": "TbCd3", "space_group": "Cmcm", "property": "optical response and colour of a metal", "method": {"name": "r²SCAN", "program": "our DFT code", "known_error": "In our tests on 21 metals, its reflectance near 633 nm missed the measured one by 4 percentage points in the median, but by 19 to 28 in copper, TiN and AuAl₂, and in an earlier test by 38 in VN."}, "notes": ["The spectrum is that of independent particles, without local fields or spin–orbit coupling. The free electrons' damping isn't calculated, but taken as 0.1 eV. The transitions between bands are smeared by 0.1 eV, and their lifetimes, which would smooth peaks and dips, are left out.", "A reflectance is a flat surface's at normal incidence, and the colour is that of its mirror reflection in daylight. They and ε are means over polarisations. The film is free-standing and has that mean ε, and the sunlight is AM1.5G. The sphere is far smaller than the wavelength, and a value for a range is a mean over photon energy.", "The 4f electrons of Tb are held in the core, so every transition from or to them is missing.", "The lowest plasmon is taken as the first energy at which ε₁ rises through zero with an ε₂ under 2, or under 5 if that zero is sharp. The strongest peak of energy loss can lie far higher. Over 8 eV ε₁ often grazes zero, so the plasmon can be many eV wide, and another zero could have counted. Its energy hasn't been tested against measurement.", "The remaining notes are on the crystal's structure and ground state.", "Tb is calculated as trivalent, with its 4f electrons held in the core, so their moment and levels are left out. Its PAW file is pslibrary's, regenerated with an added f projector that was set by agreement with VASP."], "values": {"unscreened_plasma_energy_of_free_electrons_eV": 4.59, "least_unscreened_plasma_energy_over_polarisations_eV": 3.92, "polarisation_of_plasmon_and_onset": "along c", "lowest_plasmon_eV": 10.55, "interband_onset_eV": null, "reflectance_percent": {"450 nm": 52, "550 nm": 59, "633 nm": 62, "650 nm": 63}, "permittivity_at_633_nm": {"ε1": -7.7, "ε2": 15}, "interband_ε2": {"0.5 eV": 63, "0.75 eV": 46, "1 eV": 33, "1.25 eV": 30, "1.5 eV": 24, "2 eV": 14, "3 eV": 12, "5 eV": 6.1}, "plasmonic_quality_−ε1/ε2_at_633_nm": 0.51, "colour_CIELAB": {"L*": 81, "a*": 1, "b*": 6, "C*": 7}, "sunlight_absorbed_by_an_opaque_piece_percent": 37, "daylight_through_a_10_nm_film_percent": 31, "width_of_hyperbolic_range_eV": 0.0, "absorption_of_a_small_sphere_in_water_um2_per_um3": {"400 to 700 nm": 20, "700 to 1350 nm": 5.1}, "mean_interband_ε2_from_800_to_2500_nm": 37}, "structure": {"cell": {"a": 7.028, "b": 10.953, "c": 4.845}, "sites": [["Tb", "4c", 0, 0.1394, 0.25], ["Cd", "4c", 0, 0.6732, 0.25], ["Cd", "8g", 0.2161, 0.4077, 0.25]], "relaxed_in": "r²SCAN", "starting_structure": "a measured one from the Crystallography Open Database"}, "ground_state": {"method": "r²SCAN", "program": "our DFT code", "energy_above_hull_meV_per_atom": 0, "magnetic_order_without_4f_moments": "none"}, "notes_on_the_results": {"notes": ["The free electrons' plasma energy is 4.59 eV (3.9 along a, 4.5 along b and 5.2 along c). The plasmon is given for light polarised along c, where the crystal conducts best. That polarisation's ε₁ first rises through zero at 1.91 eV, but with an ε₂ of 15 that is too damped to count as a plasmon. The lowest zero that is sharp, or has little loss, is the plasmon at 10.55 eV.", "For light polarised along c, the ε₂ of the transitions between bands is already over 1 at 0.3 eV, the lowest energy that is looked at, so no onset is given. A clear window, in which it stays under 1 just above the plasmon, is looked for only where the plasmon lies under 5 eV.", "At 633 nm, by axis, ε is −9.4 + 17i along a, −15 + 13i along b and 1.2 + 15i along c. Depending on the polarisation, it reflects 64% along a, 74% along b and 47% along c, a contrast of 26 points by the unrounded values.", "The absorption of a small sphere of it in water has no strong, clear peak between 0.5 and 5 eV, but rises to 87 μm² per μm³ by 5 eV. The sphere's plasmon needs ε₁ near −3.5 and a small ε₂.", "From 1.92 eV to 2.47 eV, ε₁ is negative for one polarisation and positive for another. But to count as hyperbolic it has to be larger in size than ε₂ in both, and no such range is 0.05 eV wide. Within that stretch it comes nearest at 2.08 eV, where ε is −9.1 + 14i along a, −12 + 11i along b and 3.8 + 17i along c."]}, "run_times": {"this_property": ["Our DFT code, r²SCAN single point with independent-particle optics (8 atoms, 288 k-points, 63 empty bands, k·p interpolation between the k-points): 44 min on 4 vCPUs (AMD EPYC)."]}}